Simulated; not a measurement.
{"formula": "Pd(IO3)2", "space_group": "Pbca", "property": "relaxed structure and formation energy", "method": {"name": "r²SCAN+rVV10", "program": "our DFT code", "known_error": "On layered crystals in our tests, it missed measured formation enthalpies by 0.08 eV per atom and volumes by 1.9% on average. Its competing phases and elements may have used any of our builds. Put on one zero, their energies agreed within 0.13 meV per atom in nine of ten, but about one magnetic run in fifty ended in another state."}, "notes": ["A learned potential took the relaxation's first steps, and DFT finished it. No distortion of lower symmetry was looked for, except any that an order of spins or orbitals brings, so the crystal may be unstable against one.", "The values with spin–orbit coupling rest on a further run, with no atom moved. All the others leave it out. In our tests on six compounds, our DFT code and VASP differed by 0.01 eV per atom on average in the coupling's effect on the formation energy.", "The hull is built from a list of measured and predicted phases of these elements, in the same method. Most of those were relaxed by a learned potential and then loosely by DFT, which in a few left the potential's cell as it was.", "In our tests the cohesive energies of 22 transition metals missed by 0.4 eV per atom on average, and a compound carries its elements' errors in proportion.", "A label such as O1 counts that element's sites, in the structure's order.", "The formation energy is relative to fcc Pd (ferromagnetic in r²SCAN+rVV10, unlike the real metal; the moments lower that metal by about 10 meV per Pd atom), solid I₂ and O₂ molecules.", "Our list of phases has no other structure of this formula, so none was compared.", "In our tests on compounds of Rh, Ir, Pd, Pt or Au with oxygen or a halogen, the gap in r²SCAN+rVV10 was typically 30 to 50% narrower than HSE06's, which may itself be too wide."], "structure": {"cell": {"a": 5.858, "b": 5.947, "c": 14.876}, "sites": [["Pd", "4a", 0, 0, 0], ["I", "8c", 0.0355, 0.076, 0.3482], ["O", "8c", 0.1178, 0.6764, 0.6054], ["O", "8c", 0.1849, -0.0138, 0.4495], ["O", "8c", 0.2429, 0.7216, 0.2853]], "relaxed_in": "r²SCAN+rVV10", "before_relaxation": {"source": "a measured one from the Crystallography Open Database", "space_group": "Pbca", "cell": {"a": 5.839, "b": 6.037, "c": 15.071}, "sites": [["Pd", "4a", 0, 0, 0], ["I", "8c", 0.0369, 0.0905, 0.3486], ["O", "8c", 0.1213, 0.6716, 0.6045], ["O", "8c", 0.1838, 0.0044, 0.448], ["O", "8c", 0.2449, 0.7341, 0.2859]]}}, "values": {"formation_energy_eV_per_atom": -0.354, "energy_above_hull_meV_per_atom": 7, "cohesive_energy_eV_per_atom": 3.07, "band_gap_eV": 1.37, "gap_is_direct": false, "least_direct_gap_eV": 1.53, "density_g_per_cm3": 5.85, "volume_Å3_per_atom": 14.4, "magnetic_order": "none", "formation_energy_with_spin_orbit_eV_per_atom": -0.342, "band_gap_with_spin_orbit_eV": 1.33, "least_direct_gap_with_spin_orbit_eV": 1.49, "dimensions_of_bonding": 2, "is_polar": false, "nearest_neighbours_Å": {"I–O": 1.82, "Pd–O": 2.0}, "neighbours": {"Pd": "4 O (2 at 2.00 and 2 at 2.01 Å) [PdO₄ square]", "I": "3 O (2 at 1.82 and 1 at 1.86 Å) [IO₃ trigonal pyramid]", "O1": "1 I at 1.86 Å and 1 Pd at 2.01 Å (I–O–Pd 123°)", "O2": "1 I at 1.82 Å and 1 Pd at 2.00 Å (I–O–Pd 138°)", "O3": "1 I at 1.82 Å"}, "lowest_mixture_of_other_formulas": [{"formula": "I2O5", "space_group": "P2_1/c", "share_of_atoms": 0.778, "formation_energy_eV_per_atom": -0.289, "structure_is_from": "the Materials Project"}, {"formula": "PdO", "space_group": "P4_2/mmc", "share_of_atoms": 0.222, "formation_energy_eV_per_atom": -0.611, "structure_is_from": "the Materials Project"}], "energy_above_that_mixture_meV_per_atom": 7}, "measured": ["Measured at an unlisted temperature: a = 5.839 Å, b = 6.037 Å and c = 15.071 Å (Sun et al., Inorganic Chemistry, 2010; COD 4316838). The relaxed volume is 2.5% smaller. In the measured cell, the relaxed fractional coordinates put every atom within 0.12 Å of its measured place.", "Measured: volume 14.76 Å³/atom (293 K, diffraction)."], "notes_on_the_results": {"notes": ["Through its 4 O, Pd shares corners with 4 I. Through its 3 O, I shares corners with 2 Pd.", "The strongest bonds, judged by their lengths, form layers, and the shortest contact between those is I–O at 2.71 Å.", "The relaxed crystal is itself among the listed phases, one from the Materials Project, and the Materials Project or the COD lists a sample in its space group.", "No moments survive from a start with parallel spins.", "The band gap is indirect, from the zone-boundary point k = (0.5, 0.5, 0.5) to a point near k = (0, 0.25, 0). The least direct gap lies at a point near k = (0, 0.19, 0). Here k is in the reciprocal axes of the conventional cell."]}, "run_times": {"relaxation_and_ground_state": ["The learned potential PET-MAD, first guess at the structure, which DFT may not use (36 atoms): 17 s on 4 vCPUs (Intel Xeon).", "Our DFT code, r²SCAN+rVV10 single point (36 atoms, 18 k-points, spin-polarised): 28 s on 16 vCPUs (Intel Xeon).", "Our DFT code, r²SCAN+rVV10 single point (36 atoms, 12 k-points): 48 s on 4 vCPUs (Intel Xeon).", "Our DFT code, r²SCAN+rVV10 relaxation, 2 runs (36 atoms): 12 s (80 k-points, 2 steps) and 39 s (18 k-points, 10 steps) on 16 vCPUs.", "Our DFT code, r²SCAN+rVV10 single point with band energies, 3 runs (36 atoms, 18 k-points): from 15 s (bands at 10 k-points) to 22 s (bands at 30 k-points) on 16 vCPUs (AMD EPYC), summing to 53 s.", "Our DFT code, r²SCAN+rVV10+SOC single point with band energies (36 atoms, 12 k-points, bands at 14 k-points): 47 s on 16 vCPUs (AMD EPYC).", "Together these used 52 vCPU-minutes."]}}